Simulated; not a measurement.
{"formula": "Sr2CuSbS5", "space_group": "Cmc2_1", "property": "Mössbauer parameters", "of": {"nucleus": "121Sb"}, "method": {"name": "r²SCAN", "program": "dft", "known_error": "In our tests its isomer shifts missed 16 measured ones by 0.5 mm/s on average, and its quadrupole couplings missed 83 measured ones of various elements, three of them Sb's, by 10% in the median."}, "notes": ["The parameters are for atoms at rest. Velocities are for the γ ray of 37.13 keV. The coupling is eQVzz, for the ground level's tabulated quadrupole moment Q of −543 mb (Stone, IAEA, INDC(NDS)-0833, 2021).", "The isomer shift is against InSb, from the density at the nucleus by a straight line that is fitted to the measured shifts of 16 sites. In our tests that line put InSb itself at +0.47 mm/s, and not at zero. How well it ranks similar crystals hasn't been tested.", "Spin–orbit coupling is left out, which can move the gradients at and beside Sb. In our tests it moved some heavy elements' by next to nothing, and Bi's in Bi₂Se₃ by over half.", "The remaining notes are on the crystal's structure and ground state.", "r²SCAN puts Cu's and Ag's filled d levels too high, so such a compound's gap is typically 0.6 to 1.1 eV too narrow, and can close."], "values": {"sites": {"Sb": {"isomer_shift_mm_per_s": -1.05, "quadrupole_coupling_mm_per_s": 3.88, "Vzz_1e21_V_per_m2": -8.86, "asymmetry": 0.24, "Vzz_axis": "along b (towards a neighbouring S)"}}}, "structure": {"cell": {"a": 4.002, "b": 18.29, "c": 11.365}, "sites": [["Sr", "4a", 0, 0.1135, 0], ["Sr", "4a", 0, 0.1138, 0.408], ["Cu", "4a", 0, 0.4466, 0.143], ["Sb", "4a", 0, 0.2232, 0.7081], ["S", "4a", 0, 0.0825, 0.7072], ["S", "4a", 0, 0.279, 0.0551], ["S", "4a", 0, 0.2795, 0.3595], ["S", "4a", 0, 0.3594, 0.7054], ["S", "4a", 0, 0.4988, 0.9651]], "relaxed_in": "r²SCAN", "starting_structure": "a calculated one from the Alexandria database"}, "ground_state": {"method": "r²SCAN", "program": "dft", "energy_above_hull_meV_per_atom": 88, "magnetic_order": "none"}, "notes_on_the_results": {"notes": ["By Löwdin's projections, Sb's valence shell holds 1.55 s and 2.40 p electrons, of which the p orbital along the axis of Vzz holds 0.81 electrons, and the two across it 0.80 each on average. These counts move charge from anions to cations, so they compare only between sites with like neighbours, and to about 0.03 electron. In our tests an imbalance of under 0.2 electron followed the gradient poorly. In a few test crystals an s electron was worth about −19 mm/s of shift, and a p electron +1."]}, "run_times": {"this_property": ["r²SCAN single point with electric field gradients (18 atoms, 120 k-points): 63 s on 4 vCPUs (AMD EPYC).", "r²SCAN single point (18 atoms, 120 k-points): 79 s on 4 vCPUs (AMD EPYC).", "Together these used 9.5 vCPU-minutes."]}}